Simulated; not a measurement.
{"material": "amorphous SiO₂/largely crystalline HfO₂ with an oxide layer of 50% In and 50% Th", "family": "dipole layers between amorphous silica and largely crystalline hafnia", "design": {"dopant": "Th", "codopant": "In", "share": 50}, "added_cations_1e14_per_cm2": {"In": 3.63, "Th": 3.63}, "method": "Learned potentials made this structure. NEP89 quenched the two films, and PET-MAD relaxed them, and then, with every mass set to 25 u, melted the middle of the stack at 5000 K, held it at 3200 K for 4.5 ps, cooled it to 1400 K in 9 ps and then to 100 K, and relaxed it. r²SCAN at 500 eV (PAW, Γ point, dipole correction) then relaxed it for up to 12 steps, towards 0.12 eV/Å. Atoms tagged 0 stayed where the potentials put them, and those tagged 2 moved as one body. The undoped stacks' and crystalline oxides' values were calculated beforehand in the DFT code, with the same PAW files. A threshold shift is the vacuum step of a blank, which is the same stack with a layer of HfO₂, less this stack's.", "check_against_measurements": "This method missed its check: for six elements, differences between mean shifts were 0.32 V off, where 0.25 was allowed and predicting no change gives 0.44. That supports a large change's direction, and not its size. The other quantities are unchecked. No measured shift was compared for In. No measured shift was compared for Th.", "limits": "There is no silicon channel, gate metal or fixed charge, and the layer was put at the interface by hand. The potentials have no explicit long-range electrostatics. PET-MAD's energies favour large dipoles more than r²SCAN's do, so it probably exaggerates differences between layers. The slab's free faces can set its gap. The melt's height is fixed by an assumed volume for each oxide, which the added thickness mostly repeats.", "note": "This is one small glass. Its step scatters from glass to glass by 0.6 to 1.2 V, depending on the layer, so only the mean of many is a prediction. A state's shares are as the DFT code divides it among the atoms, and another division would give other shares.", "zero_of_the_shifts": "The blank only adds HfO₂ to HfO₂, which should shift nothing, yet its vacuum step lies 0.26 ± 0.05 V from that of the stack with no layer, for an unknown cause. So the zero of these shifts is unsure by about that much, and those from the blank were mostly more negative than the measured ones. This layer's mean shift is negative from the blank and positive from the stack with no layer, so the calculation doesn't show which way it moves a threshold.", "threshold_shift_of_all_cells_V": {"mean": -0.2, "standard_error": 0.065, "cells": 126, "mean_from_the_stack_with_no_layer": 0.063}, "r2SCAN": {"vacuum_step_hafnia_less_silica_eV": -2.409, "slab_gap_eV": 3.402, "highest_filled_state_shares": {"Si": 0.0, "O": 0.89, "Hf": 0.01, "In": 0.01, "Th": 0.08}, "lowest_empty_state_shares": {"Si": 0.02, "O": 0.53, "Hf": 0.17, "In": 0.23, "Th": 0.04}, "threshold_shift_V": 0.317, "largest_force_left_eV_per_angstrom": 0.139, "dopants": {"In": {"effective_coordination_number": 4.13, "oxygen_bond_angstrom": 2.1, "share_of_its_oxygens_on_Si": 0.47, "share_of_its_oxygens_on_Hf": 0.41}, "Th": {"effective_coordination_number": 5.64, "oxygen_bond_angstrom": 2.336, "share_of_its_oxygens_on_Si": 0.33, "share_of_its_oxygens_on_Hf": 0.44}}, "Si_O_Si_bridges": 42, "oxygens_on_one_Si": 12, "O_O_bonds": 0}, "structure_from_the_learned_potentials": {"cell_angstrom": [10.5, 10.5, 29.0], "elements": "Si O Si Si Si O O O O Si O O Si O O O O O Si O O Si O O Si Si O Si O Si O O O O Si O O Si O Si O O O Si Si O Si Si Si O Si O O O Si O O O O O O O O Si O O O O O Si O O O Hf Hf Hf Hf Hf Hf O Hf O Hf O O O O O Hf Hf O O O O Hf O O O Hf O O O O O Hf O O O O Hf Hf Hf Hf O O O O O O O O Hf O Hf O O O Hf O O O O Hf O O O O Hf O Hf O O Hf O In O O O O O Th In In O O O Th O O O O In Th Th O O", "tags": "1111011000111011111000110010011000100100011110010011110001100100001101111212212111112121222112222111121212112122121122111121122111221122222212221111111111111111111111", "positions_angstrom": [[9.838, 8.166, 11.591], [9.175, 8.491, 13.061], [6.319, 9.534, 10.884], [2.174, 6.983, 9.26], [8.864, 7.868, 6.227], [1.338, 2.773, 10.021], [1.224, 5.711, 9.648], [5.533, 2.681, 6.564], [7.373, 4.471, 5.924], [2.384, 2.802, 8.78], [2.656, 9.348, 12.567], [9.393, 4.564, 10.187], [4.549, 4.758, 11.587], [10.433, 10.126, 8.455], [2.778, 10.097, 9.829], [8.96, 1.373, 9.649], [0.44, 9.315, 11.218], [3.606, 1.962, 9.454], [7.746, 7.577, 9.235], [9.747, 3.645, 5.275], [7.304, 3.575, 8.368], [9.928, 2.061, 5.655], [7.675, 10.348, 11.249], [8.867, 8.019, 10.313], [4.35, 5.27, 8.684], [6.373, 3.944, 7.074], [2.349, 7.714, 10.685], [0.784, 9.171, 7.443], [3.167, 4.187, 8.565], [0.181, 5.304, 10.852], [1.69, 1.949, 12.732], [6.188, 0.344, 5.545], [8.029, 0.079, 7.391], [1.421, 7.861, 8.128], [1.818, 3.09, 11.601], [2.064, 2.247, 7.316], [4.922, 0.519, 7.898], [6.627, 2.85, 12.719], [10.311, 8.581, 6.306], [8.949, 4.845, 6.057], [3.718, 6.763, 8.763], [5.831, 2.892, 16.529], [5.832, 1.529, 13.163], [8.418, 4.685, 8.898], [4.129, 0.476, 9.35], [1.906, 10.106, 6.76], [2.13, 1.106, 6.183], [8.403, 1.299, 11.162], [5.07, 1.144, 6.398], [5.334, 5.141, 7.415], [2.075, 9.259, 11.053], [5.869, 8.706, 12.164], [5.218, 0.12, 10.455], [7.518, 5.985, 9.292], [7.746, 10.481, 5.785], [3.649, 1.097, 5.599], [9.071, 6.394, 5.552], [5.103, 4.895, 10.064], [7.383, 2.558, 11.318], [9.815, 1.931, 7.284], [0.899, 1.515, 5.184], [0.82, 0.37, 14.905], [9.45, 4.824, 7.614], [9.256, 0.728, 8.223], [8.181, 7.773, 7.712], [7.981, 8.925, 5.345], [5.707, 4.144, 12.53], [7.62, 3.101, 14.037], [8.751, 1.072, 5.068], [5.003, 8.264, 15.797], [6.492, 8.516, 9.603], [0.741, 4.266, 11.965], [8.963, 9.102, 19.936], [7.111, 9.202, 23.503], [5.483, 7.411, 18.351], [8.861, 6.618, 22.404], [5.359, 1.366, 22.402], [3.432, 5.242, 19.81], [5.359, 6.616, 22.405], [8.81, 7.418, 16.31], [7.35, 5.019, 19.849], [4.154, 0.721, 15.179], [8.649, 2.258, 18.424], [5.184, 8.982, 19.845], [1.858, 10.497, 23.873], [8.909, 6.409, 20.243], [0.114, 5.21, 21.925], [1.827, 6.429, 20.35], [0.11, 9.205, 23.504], [1.859, 6.616, 22.409], [0.106, 10.459, 21.92], [1.21, 7.54, 15.967], [1.687, 3.922, 19.806], [3.608, 10.454, 21.918], [0.11, 3.953, 23.506], [7.111, 2.48, 22.114], [1.857, 2.803, 23.929], [3.5, 6.589, 18.34], [8.92, 7.661, 18.335], [3.294, 3.728, 11.608], [3.8, 8.226, 14.774], [8.861, 8.054, 23.931], [0.125, 1.468, 18.347], [5.359, 10.495, 23.874], [7.087, 10.092, 19.766], [0.111, 7.735, 22.114], [6.825, 3.272, 19.162], [9.804, 4.721, 15.123], [8.858, 10.496, 23.878], [3.63, 10.318, 19.811], [8.861, 1.367, 22.403], [3.61, 9.203, 23.502], [0.098, 10.35, 19.668], [1.86, 8.056, 23.932], [7.31, 6.036, 18.16], [7.05, 0.867, 18.139], [7.112, 10.453, 21.918], [3.609, 7.729, 22.116], [5.357, 1.074, 20.224], [7.139, 8.623, 18.316], [10.315, 9.171, 17.82], [5.323, 2.234, 18.305], [0.109, 2.487, 22.111], [1.979, 2.487, 18.43], [0.197, 6.306, 18.119], [7.111, 7.729, 22.115], [8.857, 5.245, 23.875], [0.946, 5.414, 15.908], [5.418, 6.032, 20.117], [2.066, 5.532, 14.374], [5.36, 2.803, 23.928], [3.606, 5.202, 21.922], [0.185, 5.252, 19.834], [8.8, 1.082, 20.215], [7.107, 5.203, 21.92], [3.609, 2.48, 22.115], [5.358, 5.244, 23.878], [3.608, 3.951, 23.505], [8.861, 2.804, 23.931], [1.857, 1.368, 22.4], [1.88, 1.122, 20.273], [5.36, 8.054, 23.929], [7.11, 3.951, 23.503], [1.86, 5.246, 23.885], [7.127, 7.977, 13.506], [4.498, 8.874, 17.242], [3.94, 3.608, 18.788], [5.621, 6.828, 16.351], [4.2, 6.215, 12.1], [9.426, 1.46, 12.396], [7.57, 4.99, 15.762], [2.981, 7.065, 13.387], [1.852, 7.857, 17.895], [8.681, 2.864, 16.57], [1.524, 3.74, 16.947], [6.292, 9.066, 15.136], [6.263, 1.0, 15.243], [1.943, 9.223, 19.411], [7.273, 6.082, 14.062], [9.186, 3.953, 19.433], [8.631, 0.405, 15.116], [2.674, 0.471, 13.892], [9.858, 2.205, 14.403], [10.016, 9.107, 15.39], [3.535, 1.101, 18.207], [10.435, 6.653, 11.736]]}, "structure_after_r2SCAN": {"cell_angstrom": [10.5, 10.5, 29.0], "elements": "Si O Si Si Si O O O O Si O O Si O O O O O Si O O Si O O Si Si O Si O Si O O O O Si O O Si O Si O O O Si Si O Si Si Si O Si O O O Si O O O O O O O O Si O O O O O Si O O O Hf Hf Hf Hf Hf Hf O Hf O Hf O O O O O Hf Hf O O O O Hf O O O Hf O O O O O Hf O O O O Hf Hf Hf Hf O O O O O O O O Hf O Hf O O O Hf O O O O Hf O O O O Hf O Hf O O Hf O In O O O O O Th In In O O O Th O O O O In Th Th O O", "tags": "1111011000111011111000110010011000100100011110010011110001100100001101111212212111112121222112222111121212112122121122111121122111221122222212221111111111111111111111", "positions_angstrom": [[9.817, 8.208, 11.518], [9.164, 8.599, 12.961], [6.299, 9.531, 10.963], [2.186, 7.008, 9.272], [8.864, 7.868, 6.227], [1.347, 2.826, 10.025], [1.244, 5.748, 9.716], [5.533, 2.681, 6.564], [7.373, 4.471, 5.924], [2.384, 2.802, 8.78], [2.694, 9.624, 12.383], [9.391, 4.58, 10.18], [4.572, 4.951, 11.57], [10.433, 10.126, 8.455], [2.705, 10.133, 9.643], [8.988, 1.437, 9.601], [0.43, 9.357, 11.167], [3.613, 1.975, 9.493], [7.728, 7.58, 9.231], [9.747, 3.645, 5.275], [7.304, 3.575, 8.368], [9.928, 2.061, 5.655], [7.644, 10.424, 11.174], [8.913, 8.064, 10.212], [4.35, 5.27, 8.684], [6.373, 3.944, 7.074], [2.376, 7.801, 10.684], [0.784, 9.171, 7.443], [3.167, 4.187, 8.565], [0.145, 5.341, 10.867], [1.846, 2.104, 12.722], [6.188, 0.344, 5.545], [8.029, 0.079, 7.391], [1.421, 7.861, 8.128], [1.855, 3.225, 11.563], [2.064, 2.247, 7.316], [4.922, 0.519, 7.898], [6.587, 2.911, 12.519], [10.311, 8.581, 6.306], [8.949, 4.845, 6.057], [3.718, 6.763, 8.763], [5.908, 3.256, 16.191], [5.81, 1.588, 12.988], [8.413, 4.69, 8.892], [4.12, 0.479, 9.329], [1.906, 10.106, 6.76], [2.13, 1.106, 6.183], [8.391, 1.353, 11.076], [5.07, 1.144, 6.398], [5.334, 5.141, 7.415], [2.045, 9.377, 10.926], [5.972, 8.815, 12.343], [5.116, 0.019, 10.483], [7.516, 5.987, 9.288], [7.746, 10.481, 5.785], [3.649, 1.097, 5.599], [9.071, 6.394, 5.552], [5.134, 4.959, 10.052], [7.363, 2.617, 11.146], [9.815, 1.931, 7.284], [0.899, 1.515, 5.184], [1.055, 0.676, 14.812], [9.45, 4.824, 7.614], [9.256, 0.728, 8.223], [8.181, 7.773, 7.712], [7.981, 8.925, 5.345], [5.654, 4.193, 12.489], [7.668, 3.162, 13.77], [8.751, 1.072, 5.068], [4.712, 8.826, 15.681], [6.476, 8.468, 9.712], [0.651, 4.26, 11.989], [8.844, 9.293, 19.453], [7.002, 9.359, 23.064], [5.352, 7.577, 18.04], [8.752, 6.775, 21.965], [5.249, 1.523, 21.962], [3.285, 5.365, 19.392], [5.249, 6.773, 21.966], [8.634, 7.945, 15.806], [7.23, 5.206, 19.402], [4.366, 1.018, 15.277], [8.542, 2.431, 18.097], [5.136, 9.124, 19.562], [1.748, 10.654, 23.434], [8.776, 6.607, 19.811], [0.004, 5.366, 21.486], [1.69, 6.603, 19.902], [0.001, 9.362, 23.065], [1.749, 6.773, 21.97], [-0.003, 10.616, 21.481], [1.213, 7.689, 15.678], [1.527, 4.125, 19.29], [3.498, 10.611, 21.478], [0.001, 4.11, 23.067], [7.001, 2.636, 21.675], [1.748, 2.96, 23.49], [3.382, 6.693, 17.946], [8.803, 7.908, 17.825], [3.218, 4.054, 11.544], [3.516, 8.904, 14.621], [8.752, 8.211, 23.492], [0.007, 1.63, 17.969], [5.249, 10.652, 23.435], [6.962, 10.264, 19.348], [0.001, 7.892, 21.675], [6.686, 3.43, 18.809], [9.853, 4.875, 14.751], [8.748, 10.652, 23.439], [3.559, 10.458, 19.336], [8.751, 1.524, 21.964], [3.501, 9.359, 23.063], [0.024, 10.511, 19.258], [1.75, 8.213, 23.493], [7.156, 6.23, 17.698], [6.946, 1.055, 17.696], [7.002, 10.609, 21.479], [3.499, 7.886, 21.677], [5.25, 1.246, 19.764], [6.977, 8.808, 17.909], [10.347, 9.319, 17.462], [5.188, 2.436, 17.837], [-0.0, 2.644, 21.672], [1.858, 2.637, 17.98], [-0.069, 6.418, 17.612], [7.001, 7.886, 21.676], [8.747, 5.402, 23.436], [0.982, 5.6, 15.52], [5.303, 6.181, 19.701], [2.137, 5.868, 14.032], [5.25, 2.96, 23.489], [3.496, 5.359, 21.483], [0.036, 5.481, 19.372], [8.682, 1.246, 19.818], [6.998, 5.36, 21.481], [3.499, 2.637, 21.675], [5.248, 5.401, 23.439], [3.499, 4.108, 23.066], [8.752, 2.96, 23.492], [1.747, 1.525, 21.961], [1.79, 1.305, 19.847], [5.25, 8.211, 23.49], [7.0, 4.108, 23.064], [1.75, 5.403, 23.446], [7.205, 8.164, 13.819], [4.106, 9.193, 17.206], [3.816, 3.779, 18.338], [5.229, 7.306, 16.033], [4.408, 6.431, 12.102], [9.486, 1.545, 12.234], [7.562, 4.952, 15.423], [3.119, 7.464, 13.169], [1.877, 8.108, 17.55], [8.676, 2.979, 16.232], [1.473, 3.817, 16.424], [6.123, 9.463, 15.136], [6.55, 1.242, 15.05], [1.838, 9.371, 19.157], [7.151, 6.179, 13.859], [9.051, 4.138, 19.047], [8.838, 0.589, 14.838], [2.974, 0.622, 13.877], [10.115, 2.436, 14.115], [10.238, 9.372, 15.001], [3.407, 1.302, 17.809], [10.395, 6.696, 11.73]]}, "run_times": ["melt and quench of 2 cells with the learned potential PET-MAD, 64 runs (166 atoms): 2,127 to 7,478 s each on 4 vCPUs (AMD EPYC, Intel Xeon).", "r²SCAN relaxation, 128 runs (166 atoms): 109 to 1,569 s each on 16 vCPUs (AMD EPYC, Intel Xeon).", "HSE06 single point, 4 runs (166 atoms): 486 to 1,029 s each on 16 vCPUs (AMD EPYC, Intel Xeon)."]}